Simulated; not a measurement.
{"formula": "Ca5Ag2Bi", "space_group": "I4/mcm", "property": "magnetic moments under pressure", "method": {"name": "r²SCAN, from cells of slightly less and more volume with the shape and atoms relaxed, at 0 K", "program": "dft", "known_error": "In our tests of r²SCAN on three strongly magnetic metals, the net moment's fall with pressure was within 12% of the measured one in two of them, but three times too small in YFe₂, and in 29 crystals whose d ln m/d ln V was 1 or more, another meta-GGA found no magnetic order in half, and typically differed by a factor of two in the rest."}, "notes": ["The values leave out spin–orbit coupling."], "caution": "The crystal's structure or ground state is in some doubt; see the notes after the results.", "structure": {"cell": {"a": 8.08, "c": 14.941}, "sites": [["Ca", "4c", 0, 0, 0], ["Ca", "16l", 0.1685, 0.6685, 0.1412], ["Ag", "8h", 0.377, 0.877, 0], ["Bi", "4a", 0, 0, 0.25]], "relaxed_in": "r²SCAN", "starting_structure": "a calculated one, made by putting other elements into a structure from the Materials Project or the Crystallography Open Database and relaxing it with the learned potential PET-OMat"}, "values": {"log_moment_slope_with_log_volume": -0.64, "hydrostatic_bulk_modulus_GPa": 32.0}, "ground_state": {"method": "r²SCAN", "program": "dft", "energy_above_hull_meV_per_atom": 25, "magnetic_order": "ferromagnetic"}, "notes_on_the_results": {"notes": ["With 2% less and more volume (steps of 0.02 in ln V), and the shape and atoms relaxed, in the same magnetic order, the pressure changes by +0.67 and −0.62 GPa, which is a bulk modulus of 32.0 GPa. Each 1% of volume changes a by 0.26% and c by 0.49%.", "The integral of the spin density's size, which is 0.08 μB per atom, changes by +1.16% when squeezed and by −1.41% when stretched, so d ln m/d ln V is −0.64. The net moment changes by +0.008 and −0.009 μB per formula unit.", "The remaining notes are on the crystal's structure and ground state.", "DFT often gives a metal weak moments that the real one lacks, so this one's may not be real."]}, "run_times": {"this_property": ["r²SCAN relaxation in a fixed cell, 5 runs (16 atoms, 200 k-points, spin-polarised): from 35 s (1 step) to 1.9 min (4 steps) on 16 vCPUs, summing to 5.7 min."]}}